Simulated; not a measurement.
{"formula": "Sr2Rh4InAs3", "space_group": "P-4m2", "property": "Bader charges", "method": {"name": "r²SCAN, with Bader's analysis of the density", "program": "our DFT code", "known_error": "In our tests on over 100 crystals, our DFT code's and VASP's mean charges of an element differed by 0.01 e in the median, and by about 0.3 e at most, in perchlorates, where our DFT code's match a calculation with all the electrons."}, "notes": ["Sites are numbered by element in the order of the structure's list, and are given only where an element's atoms differ by 0.05 e or more.", "A Bader charge is not an oxidation state: in a salt it's usually smaller, and in an alloy it also counts how the atoms share the space.", "Our own script averages the atoms' charges, and gives any maximum of the density on a bond between two like atoms of a non-metal or metalloid to those atoms.", "Electrons between the atoms, as in an electride, count as an atom's unless the density has a maximum there."], "structure": {"cell": {"a": 4.265, "c": 10.603}, "sites": [["Sr", "2g", 0, 0.5, 0.246], ["Rh", "1a", 0, 0, 0], ["Rh", "1b", 0.5, 0.5, 0], ["Rh", "2g", 0, 0.5, 0.6441], ["In", "1c", 0.5, 0.5, 0.5], ["As", "1d", 0, 0, 0.5], ["As", "2g", 0, 0.5, 0.8724]], "relaxed_in": "r²SCAN", "starting_structure": "a calculated one from the Alexandria database"}, "values": {"mean_charges_e": {"Sr": 1.39, "Rh": -0.55, "In": 0.52, "As": -0.37}, "charges_of_unlike_sites_e": {"Rh1": -0.32, "Rh2": -0.33, "Rh3": -0.77, "As1": -0.48, "As2": -0.31}, "mean_basin_volumes_Å3": {"Sr": 17.4, "Rh": 20.2, "In": 18.1, "As": 19.7}}, "ground_state": {"method": "r²SCAN", "program": "our DFT code", "energy_above_hull_meV_per_atom": 73, "magnetic_order": "none"}, "run_times": {"this_property": ["Our DFT code, r²SCAN single point with Bader charges (10 atoms, 432 k-points): 32 s on 4 vCPUs (AMD EPYC)."]}}